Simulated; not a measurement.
{"formula": "FrV2S4", "space_group": "Pnnm", "property": "relaxed structure and formation energy", "method": {"name": "r²SCAN", "program": "dft", "known_error": "On compounds other than oxides and halides in our tests, it missed measured formation enthalpies by 0.06 eV per atom and volumes by 1.6% on average."}, "notes": ["DFT took every step of the relaxation. No distortion of lower symmetry was looked for, except any that an order of spins or orbitals brings, so the crystal may be unstable against one.", "The values with spin–orbit coupling rest on a further run, with no atom moved and the spins started along c. All the others leave it out.", "The hull is built from a list of measured and predicted phases of these elements, in the same method. Most of those were relaxed by a learned potential and then loosely by DFT, which in a few left the potential's cell as it was.", "A label such as S1 counts that element's sites, in the structure's order.", "Nearly all the compounds of Fr from which the hull is built are copies of like elements' compounds, so a missing competing phase is likelier than usual.", "Francium has no stable isotope, so this crystal is radioactive.", "Its gap is called direct or indirect in the zone of the magnetic cell, which is twice as large as the crystal's primitive cell and folds its bands.", "r²SCAN can choose the wrong magnetic order, or give one to a crystal that really has none."], "caution": "Some of these results are doubtful; see the notes after them.", "values": {"formation_energy_eV_per_atom": -1.174, "energy_above_hull_meV_per_atom": 94, "band_gap_eV": 0.28, "gap_is_direct": false, "least_direct_gap_eV": 0.62, "density_g_per_cm3": 4.53, "volume_Å3_per_atom": 23.73, "magnetic_order": "antiferromagnetic", "kind_of_order_is_decided_in_this_method": true, "net_moment_μB_per_formula_unit": 0.0, "formation_energy_with_spin_orbit_eV_per_atom": -1.176, "band_gap_with_spin_orbit_eV": 0.27, "dimensions_of_bonding": 3, "is_polar": false, "nearest_neighbours_Å": {"V–S": 2.35, "Fr–Fr": 3.4}, "neighbours": {"Fr": "2 Fr at 3.40 Å and 6 S (4 at 3.48 and 2 at 3.59 Å) [2 more S at 4.54 Å]", "V": "6 S at 2.35 to 2.42 Å and 4 V at 3.26 Å [VS₆ trigonal prism]", "S1": "3 V (1 at 2.35 and 2 at 2.41 Å) and 2 Fr at 3.48 Å", "S2": "3 V (1 at 2.38 and 2 at 2.42 Å) and 1 Fr at 3.59 Å"}, "lowest_mixture_of_other_formulas": [{"formula": "V5S8", "space_group": "C2/m", "share_of_atoms": 0.619, "formation_energy_eV_per_atom": -1.2, "structure_is_from": "the Materials Project"}, {"formula": "Fr3VS4", "space_group": "Pnma", "share_of_atoms": 0.381, "formation_energy_eV_per_atom": -1.379, "structure_is_by_analogy": true}], "energy_above_that_mixture_meV_per_atom": 94}, "structure": {"cell": {"a": 5.564, "b": 17.543, "c": 3.404}, "sites": [["Fr", "2a", 0, 0, 0], ["V", "4g", 0.0395, 0.2501, 0], ["S", "4g", 0.3742, 0.3315, 0], ["S", "4g", 0.3761, 0.1666, 0]], "relaxed_in": "r²SCAN", "before_relaxation": {"source": "a guess, made by putting other elements into another crystal's structure, with its cell estimated from like compounds, by learned potentials and a fit to DFT's volumes", "space_group": "Pnnm", "cell": {"a": 5.552, "b": 17.485, "c": 3.389}, "sites": [["Fr", "2a", 0, 0, 0], ["V", "4g", 0.0104, 0.2496, 0], ["S", "4g", 0.3446, 0.3336, 0], ["S", "4g", 0.3485, 0.1662, 0]]}}, "notes_on_the_results": {"notes": ["Through its 6 S, V shares edges with 6 V. That count leaves out Fr.", "The formation energy is relative to bcc Fr (a calculated form, as the solid has never been made), bcc V and orthorhombic S₈.", "Another structure of this formula, one built by analogy with a form of NaV₂S₄, in space group Pm, lies 34 meV per atom below the crystal. That structure has a formation energy of −1.208 eV per atom and 25.1 Å³ per atom, and is listed with 7 atoms in its primitive cell. On its own mesh of k-points, that structure's gap is zero in r²SCAN (a full calculation may find another magnetic order, and a gap that differs by about 1 eV).", "The relaxed crystal is itself among the listed phases, one built by analogy with a form of CsNb₂S₄.", "In its magnetic order, a distortion shifts atoms by up to 0.01 Å, which is averaged out in the structure that is given.", "Calculated moments can open a gap as narrow as this crystal's in one that is really a metal, as r²SCAN's do in TaSe₂, though a real gap may also be wider."]}, "run_times": {"relaxation_and_ground_state": ["r²SCAN single point, 5 runs (14 atoms): from 13 s (120 k-points, light settings) to 2.8 min (30 k-points, spin-polarised) on 4 vCPUs (AMD EPYC), summing to 4.3 min.", "r²SCAN single point, 16 runs (spin-polarised): from 22 s (14 atoms, 120 k-points, light settings) to 9.4 min (28 atoms, 48 k-points, light settings) on 16 vCPUs, summing to 34 min.", "r²SCAN relaxation, 8 runs (spin-polarised): from 85 s (14 atoms, 140 k-points, 8 steps) to 5.8 min (14 atoms, 140 k-points, 7 steps) on 16 vCPUs, summing to 27 min.", "r²SCAN single point with band energies, 4 runs (28 atoms, spin-polarised): from 55 s (20 k-points, bands at 15 k-points) to 8.2 min (144 k-points, bands at 67 k-points) on 16 vCPUs, summing to 16 min.", "r²SCAN+SOC single point with band energies (28 atoms, 20 k-points, bands at 15 k-points): 5.9 min on 16 vCPUs (AMD EPYC).", "Together these used 22 vCPU-hours."]}}